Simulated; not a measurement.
{"formula": "Li6PS5I", "space_group": "Cc", "property": "lattice thermal conductivity", "of": {"temperature_K": 600}, "method": {"name": "the phonons' Boltzmann equation with three-phonon, four-phonon and isotope scattering, and wave-like tunnelling between branches, on forces from r²SCAN", "program": "The DFT code, phono3py 4.13 and FourPhonon 1.3, with our own scripts for the force constants", "known_error": "In our tests near 300 K, some in PBEsol, crystals that were too anharmonic for this method or had imaginary modes came out at 0.3 to 4 times the measured value."}, "notes": ["The crystal is taken as perfectly ordered, and any mixing of its elements on one kind of site, as in a solid solution, would usually lower the conductivity, and greatly if their masses differ widely.", "Wavevectors q are in the reciprocal axes of the conventional cell.", "The values leave out spin–orbit coupling.", "The remaining notes are on the crystal's structure and ground state.", "The gap in r²SCAN is typically 20 to 30% too narrow, by our tests."], "caution": "Some of these results are doubtful; see the notes after them.", "structure": {"cell": {"a": 12.497, "b": 7.227, "c": 12.294, "beta": 109.38}, "sites": [["Li", "4a", 0.0223, -0.0108, 0.001], ["Li", "4a", 0, 0.4906, 0.5], ["Li", "4a", 0.194, 0.0618, 0.2673], ["Li", "4a", 0.1922, 0.4533, 0.2646], ["Li", "4a", 0.2048, 0.3162, 0.0106], ["Li", "4a", 0.4194, 0.2504, 0.6729], ["P", "4a", 0.4572, 0.2546, 0.2397], ["S", "4a", 0.0841, 0.2554, 0.1168], ["S", "4a", 0.1314, 0.2433, 0.8025], ["S", "4a", 0.3973, 0.0197, 0.2933], ["S", "4a", 0.3981, 0.4864, 0.2972], ["S", "4a", 0.405, 0.2591, 0.063], ["I", "4a", 0.2015, 0.266, 0.4827]], "relaxed_in": "r²SCAN", "starting_structure": "a calculated one from the Materials Project"}, "values": {"conductivity_W_per_m_K": null}, "ground_state": {"method": "r²SCAN", "program": "dft", "energy_above_hull_meV_per_atom": 0, "magnetic_order": "none"}, "notes_on_the_results": {"notes": ["The conductivity isn't settled, since at 600 K the calculated widths of its phonons are on average 24.0% of their frequencies, counting none as over 100%, and we trust this perturbation theory only up to 8%. Without four-phonon scattering, whose calculated rates are unsure once they are so high, the mean width would be 14.0%. The fitted force constants give no imaginary phonon.", "The solution itself came to 0.69 W/(m K), as a mean over directions. That and the figures below may be far off, and count as no values. In our tests, crystals that were too anharmonic mostly came out at 0.4 to 0.9 times their measured conductivities, but CuI at 4 times. The force constants were fitted to the forces in 142 randomly displaced supercells, with Born charges found by perturbation theory with r²SCAN.", "By direction, the solution came to 0.69 W/(m K) along a, 0.72 along b and 0.67 along c.", "The heat capacity is 1.97 MJ/(m³ K). In displacements as large as classical thermal motion's, the cubic forces are 29% of the harmonic ones. The strongest bonds set that figure, which says little of a loosely held atom. Over all the modes, most of which carry little heat, the phonons' widths are on average 24.0% of their frequencies, and would be 14.0% without four-phonon scattering. Four-phonon collisions make 28% of the scattering of those that carry the heat.", "Half of the heat is carried by phonons below 28 cm⁻¹, and nine tenths below 58, in a spectrum that reaches 585 and whose widest gap runs from 494 to 543. Half is carried by free paths of over 11 nm, in modes that hold 0.21% of the heat capacity. Half is carried by phonons that are faster than 2.4 km/s, and half by those that live longer than 4.6 ps. These medians follow whichever modes still carry the heat, so more scattering can raise them.", "By frequency, in steps of 20 cm⁻¹ from zero, the shares of the heat are 22, 52, 16, 1, 2, 1, 0, 0, 0 and 0%, with 5% above 200. By branch, counted from the lowest at each wavevector, the first 6 carry 33, 33, 20, 2, 2 and 0%, and the other 72 together 10%.", "These are the 8 modes with the largest shares of the heat on this mesh of 350 wavevectors, each with its number of equivalent wavevectors, its frequency, speed and lifetime, and their joint share: branch 1 at q = (0, 1/7, 0), ×2, 16 cm⁻¹, 2.4 km/s, 25 ps, 5.3%; branch 2 at q = (0, 1/7, 0), ×2, 18 cm⁻¹, 2.7 km/s, 13 ps, 3.6%; branch 2 at q = (1/5, 0, 0), ×2, 14 cm⁻¹, 2.5 km/s, 20 ps, 3.6%; branch 1 at q = (0, 0, 1/5), ×2, 14 cm⁻¹, 2.4 km/s, 20 ps, 3.5%; branch 3 at q = (1/5, 0, 0), ×2, 26 cm⁻¹, 4.4 km/s, 6.2 ps, 3.4%; branch 3 at q = (0, 0, 1/5), ×2, 26 cm⁻¹, 4.4 km/s, 5.3 ps, 3.0%; branch 2 at q = (0, 1/7, 1/5), ×4, 23 cm⁻¹, 2.5 km/s, 8.0 ps, 2.9%; branch 2 at q = (1/5, 1/7, 0), ×4, 22 cm⁻¹, 2.5 km/s, 8.0 ps, 2.8%. The modes nearest Γ also stand for the longer waves that the mesh misses, so their shares, and those of the lowest frequencies, depend on the mesh. The four-phonon rates are sampled at random, so the lifetime and share of a mode that is scattered mostly that way can be far off.", "It would be 17% higher without four-phonon scattering, the same with one isotope of each element, and the same by relaxation times, which treat every collision as resisting the flow. Tunnelling between modes gives 62% of it, or 0.43 W/(m K), which is left out of the shares of the heat above. Our own correction for the longest sound waves, which phono3py's mesh samples poorly, gives 8% of the conductivity. In grains of 100 nm, whose walls scatter every phonon, it is 0.65 W/(m K), or 94% as much. That includes 0.43 W/(m K) of tunnelling, which was calculated again with the walls' scattering added to the modes' widths. Of the heat in those grains, tunnelling aside, half is carried below 30 cm⁻¹ and nine tenths below 84, and the lowest three branches carry 84%. With tunnelling, the conductivity within such a grain is 0.65 W/(m K) along a, 0.67 along b and 0.63 along c. Tunnelling isn't calculated again for the mean values without four-phonon scattering and with one isotope of each element, but is held at 0.43 W/(m K).", "By the fitted force constants, the lowest optical mode at Γ is 54 cm⁻¹, moving the atoms mostly along a, with 80% of its kinetic energy on I and 14% on S; and the lowest mode of the waves that double the cell, at q = (0, 0, 1/2), is 34 cm⁻¹, with 44% of its kinetic energy on I, 39% on S and 10% on Li. Under 40 cm⁻¹ the fit can be off by tens of cm⁻¹, and can hide a weak instability. A mode can be low because its atoms are heavy, so these shares needn't show which atom is held most loosely.", "At 600 K its phonons are strongly damped. Heat then also shifts their frequencies, which is left out, and can change the value by a third or more.", "A separate calculation of its harmonic spectrum, by frozen waves, found no imaginary mode at its own wavevectors.", "The remaining notes are on the crystal's structure and ground state.", "The competing phase LiI in space group P6_3mc has its ions in tetrahedra, and isn't the usual form, which is rock salt.", "Learned potentials relaxed some other structures of this formula and put them higher, and DFT didn't calculate them, so one may still be lower."]}, "run_times": {"this_property": ["Drawing of randomly displaced supercells: 3 s on 4 vCPUs (AMD EPYC).", "r²SCAN single point, 126 runs: from 5 s (78 atoms, 2 k-points) to 18 s (130 atoms, 4 k-points) on 16 vCPUs (AMD EPYC), summing to 22 min.", "r²SCAN single point, 20 runs (1 k-point): from 11 s (78 atoms) to 18 s (104 atoms) on 4 vCPUs (AMD EPYC), summing to 4.8 min.", "r²SCAN DFPT permittivity and Born charges with their ground state (26 atoms, 30 k-points, further k-points of its own for the field's response): 29 s on 16 vCPUs (AMD EPYC).", "phono3py and FourPhonon, phonon Boltzmann transport with three-phonon scattering and randomly sampled four-phonon processes, after a fit of force constants to given forces (26 atoms, 350 three-phonon q-points): 29 min on 16 vCPUs (AMD EPYC).", "Together these used 14 vCPU-hours."]}}